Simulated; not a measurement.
{"formula": "Sc5Sb4Te", "space_group": "I4/m", "property": "electron–phonon coupling and superconductivity", "method": {"name": "Harmonic phonons and their coupling to the electrons by linear response in PBEsol, with spin–orbit coupling, and then the isotropic Eliashberg equations, with an assumed μ* of 0.13, the conventional value (arXiv:cond-mat/9604124), which we take at the phonons' root mean square energy", "program": "our DFT code", "known_error": "In our tests on 11 heavy superconductors it gave 0.4 to 3.4 times the measured transition temperatures, and typically 0.8 times."}, "notes": ["The mesh of phonons stands for a supercell 12 Å wide. The electrons' smearing of 0.4 eV, with which the phonons were calculated, can hide a weak charge-density wave. For the sums over the Fermi surface, the phonons and their coupling were interpolated onto a much denser mesh.", "A transition temperature of zero means that none was found down to 0.1 K.", "It's in PBEsol since we don't run r²SCAN's linear response with spin–orbit coupling."], "caution": "Some of these results are doubtful; see the notes after them.", "values": {"electron_phonon_coupling_lambda": 0.16, "lambda_by_the_element_that_moves": {"Sc": 0.09, "Sb": 0.06, "Te": 0.01}, "three_lowest_branches_share_of_lambda_percent": 11, "most_strongly_coupled_share_of_the_zone_that_gives_half_of_lambda_percent": 39, "superconducting_temperature_K": 0.0, "superconducting_temperature_at_other_mu_star_K": {"0.10": 0, "0.16": 0}, "superconducting_temperature_anisotropic_K": 0.0, "sommerfeld_coefficient_with_phonon_enhancement_mJ_per_K2_per_mol_of_formula_units": 7.6, "states_of_both_spins_at_fermi_level_per_eV_per_atom": 0.28, "plasma_energy_eV": 3.4, "root_mean_square_fermi_speed_1e6_m_per_s": 0.62, "coupling_weighted_logarithmic_mean_phonon_energy_meV": 18, "coupling_weighted_root_mean_square_phonon_energy_meV": 21, "lambda_times_mean_square_phonon_energy_meV2": 72, "phonon_energy_below_which_half_of_lambda_lies_meV": 24, "highest_phonon_energy_meV": 29}, "structure": {"cell": {"a": 9.265, "c": 5.855}, "sites": [["Sc", "2a", 0, 0, 0], ["Sc", "8h", 0.194, 0.3985, 0], ["Sb", "8h", 0.1018, 0.7014, 0], ["Te", "2b", 0, 0, 0.5]], "relaxed_in": "r²SCAN+rVV10", "starting_structure": "a guess, made by putting other elements into another crystal's structure, and relaxing or resizing it with learned potentials"}, "ground_state": {"method": "r²SCAN+rVV10", "program": "our DFT code", "energy_above_hull_meV_per_atom": 2, "magnetic_order": "none"}, "notes_on_the_results": {"notes": ["The values aren't for the structure given, but for the one to which it relaxes again in PBEsol without dispersion forces or spin–orbit coupling, where its volume is 2.8% smaller.", "With an eighth of the points on the mesh for the Fermi surface, λ comes out within 1%. The full mesh's density of states is within 3% of the converged one. The phonons' own mesh wasn't refined.", "The remaining notes are on the crystal's structure and ground state.", "An estimate puts this formula's other structure higher. It rests on a stored DFT result in VASP's r²SCAN, shifted by a fit to the scale of our DFT code's r²SCAN+rVV10. Only the shift depends on a structure that a learned potential relaxed."]}, "run_times": {"this_property": ["Our DFT code, PBEsol single point, 2 runs (10 atoms): 11 s (45 k-points) and 20 s (360 k-points) on 4 vCPUs (Intel Xeon).", "Our DFT code, PBEsol relaxation (10 atoms, 160 k-points, 5 steps): 34 s on 4 vCPUs (Intel Xeon).", "Our DFT code, PBEsol+SOC DFPT electron–phonon coupling with its ground state, Boltzmann resistivity and Eliashberg equations (10 atoms, 6×6×6 k-mesh, 2×2×2 q-mesh, 14×14×14 fine k- and q-mesh): 86 min on 60 vCPUs (Intel Xeon).", "Together these used 87 vCPU-hours."]}}